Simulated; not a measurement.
{"formula": "K2PdF4", "space_group": "C2/m", "property": "Bader charges", "method": {"name": "r²SCAN, with Bader's analysis of the density", "program": "our DFT code", "known_error": "In our tests on over 100 crystals, our DFT code's and VASP's mean charges of an element differed by 0.01 e in the median, and by about 0.3 e at most, in perchlorates, where our DFT code's match a calculation with all the electrons."}, "notes": ["A Bader charge is not an oxidation state: in a salt it's usually smaller, and in an alloy it also counts how the atoms share the space.", "Our own script averages the atoms' charges, and gives any maximum of the density on a bond between two like atoms of a non-metal or metalloid to those atoms.", "The remaining notes are on the crystal's structure and ground state.", "In our tests on compounds of Rh, Ir, Pd, Pt or Au with oxygen or a halogen, the gap in r²SCAN was typically 30 to 50% narrower than HSE06's, which may itself be too wide."], "values": {"mean_charges_e": {"K": 0.9, "Pd": 1.06, "F": -0.71}, "mean_basin_volumes_Å3": {"K": 18.6, "Pd": 21.4, "F": 15.3}}, "structure": {"cell": {"a": 9.47, "b": 5.909, "c": 4.292, "beta": 91.38}, "sites": [["K", "4i", 0.3484, 0, 0.2787], ["Pd", "2a", 0, 0, 0], ["F", "8j", 0.1078, 0.2394, 0.2209]], "relaxed_in": "r²SCAN", "starting_structure": "a calculated one from the Materials Project"}, "ground_state": {"method": "r²SCAN", "program": "our DFT code", "energy_above_hull_meV_per_atom": 0, "magnetic_order": "none"}, "run_times": {"this_property": ["Our DFT code, r²SCAN single point with Bader charges (7 atoms, 320 k-points): 9 s on 4 vCPUs (AMD EPYC)."]}}